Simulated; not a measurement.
{"formula": "Zn2V2O7", "space_group": "C2/c", "property": "pair of antisites", "of": {"defect": "V and Zn on each other's sites", "charge": 0}, "method": {"name": "r²SCAN supercell, relaxed in a fixed cell", "program": "dft", "known_error": "It wasn't checked against measurement; in seven tests a larger cell changed it by up to 0.34 eV, and may change it by more where the two atoms aren't neighbours or leave their sites."}, "notes": ["Two nearby atoms of unlike elements, from among V and Zn, were exchanged in a supercell of 88 atoms that repeats every 10.1 Å, and all atoms were relaxed in the fixed cell.", "Only the neutral defect was calculated, though in a crystal with a gap a charged one may cost less.", "The remaining notes are on the crystal's structure and ground state.", "In our tests on thirteen oxides of pentavalent V, the gap in r²SCAN was from 13% narrower than the measured one to 30% wider, and more often wider."], "values": {"energy_to_exchange_two_nearby_atoms_eV": 2.95}, "structure": {"cell": {"a": 7.466, "b": 8.264, "c": 10.099, "beta": 111.62}, "sites": [["Zn", "8f", 0.1774, 0.0744, 0.4792], ["V", "8f", 0.2439, 0.2546, 0.7937], ["O", "4e", 0, 0.6887, 0.25], ["O", "8f", 0.1108, 0.0962, 0.1048], ["O", "8f", 0.2151, 0.2704, 0.3617], ["O", "8f", 0.2162, 0.4167, 0.1143]], "relaxed_in": "r²SCAN", "starting_structure": "a calculated one from the Materials Project"}, "ground_state": {"method": "r²SCAN", "program": "dft", "energy_above_hull_meV_per_atom": 0, "magnetic_order": "none"}, "notes_on_the_results": {"notes": ["The cheapest pair is V–Zn (3.41 Å), whose exchange takes 2.95 eV.", "The mean distance to the atoms that were nearest to each site goes from 1.71 to 1.95 Å with Zn on V's site and from 2.02 to 1.85 Å with V on Zn's site. The distances that shorten by 0.4 Å or more, to under 3.6 Å, are 1 O–V from 2.08 to 1.61 Å, 1 O–Zn from 3.74 to 1.88 Å, 1 O–Zn from 3.74 to 1.99 Å, 1 V–Zn from 4.34 to 3.05 Å, 1 Zn–Zn from 4.34 to 3.08 Å, 1 Zn–Zn from 4.84 to 3.43 Å and 14 more, which may include new bonds. Besides, 2 Zn move by 1.3 to 1.4 Å.", "The crystal's gap in r²SCAN is 2.80 eV, and the swap leaves 2.0 electrons in it, about 0.3 eV above the valence band, and 4.0 electrons in it, about 0.7 eV above the valence band, and 4.0 empty states in it, about 2.3 eV above the valence band. Further empty levels lie down to about 0.2 eV under the conduction band, and further filled levels lie up to about 0.2 eV above the valence band.", "A learned potential (PET-OMat) finds the crystal itself ready to distort, which may be its own error, so DFT started from the undistorted crystal. Other minima weren't looked for, and one may be lower. Also relaxed: V–Zn (3.44 Å), 0.01 eV higher; V–Zn (3.39 Å), 0.19 eV higher; V–Zn (3.34 Å), 0.31 eV higher; V–Zn (3.38 Å), 0.36 eV higher."]}, "run_times": {"this_property": ["The learned potential PET-OMat, relaxations of a supercell with an antisite pair (88 atoms, 5 defect positions): 2.0 min on 16 vCPUs (AMD EPYC).", "r²SCAN relaxation in a fixed cell, 6 runs (88 atoms, 9 k-points): from 15 min (12 steps) to 41 min (26 steps) on 16 vCPUs, summing to 2.3 h.", "r²SCAN single point, 12 runs (88 atoms): from 66 s (12 k-points) to 5.6 min (9 k-points, spin-polarised) on 16 vCPUs, summing to 37 min.", "r²SCAN single point, 2 runs (22 atoms): 8 s (48 k-points) and 27 s (36 k-points) on 4 vCPUs.", "Together these used 47 vCPU-hours.", "Its runs, timed or not, include those on the perfect crystal."]}}